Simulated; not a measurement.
{"property": "migration barrier of a dopant or an impurity", "host": "InGaAs2", "host_structure": "ordered zinc-blende", "guest": "Cr", "defect": "interstitial Cr", "charge": 1, "unpaired_electrons": 5, "choice_of_charge": "A rough first look in r²SCAN tried the charges +2, +1 and 0, and set aside 0, for which it had no lowest form that held its carriers. This one was taken as the lowest of the rest over part of the gap. It needn't be the stable one at a given Fermi level.", "definition": "The highest point of the lowest path that was found on which the guest can travel without end in at least one direction, counted from the defect's lowest form (a form is a relaxed local minimum), at a fixed charge and spin. As for diffusion in equilibrium, the path needn't pass through that form, though a guest that starts there has to get out of it first. The guest may take a host atom's site while that atom stays beside it (within 3.3 Å for the lowest form, unless the path has a lower one, and about 4.7 Å on the way, or 0.3 Å more in the larger cell). It leaves out the energy to form the defect, and any trapping at others.", "method": "Plane-wave PAW DFT in our DFT code, on the host's r²SCAN lattice, with the supercell fixed and all atoms free. Forms were relaxed from many starts and joined by climbing-image elastic bands, in r²SCAN at 420 eV, in 64 sites with 2×2×2 k-points. The search then went on from its low forms and hops in 144 sites with one mean-value k-point. In all it took 93 relaxations and 38 bands in r²SCAN. r²SCAN's barrier is from single points on the deciding structures, at 520 eV with 2×2×2 k-points. HSE06's adds to each of those the change from r²SCAN to HSE06 in the 64-site cell, where both relaxed the forms and the bands. HSE06 had no search of its own. The number of unpaired electrons was held, and a path on which it changes could be lower. A charged cell has a uniform background, and no correction, which would nearly cancel in a barrier. There is no zero-point, thermal, spin–orbit or added dispersion term.", "known_errors": "Against measured barriers of interstitials, r²SCAN missed 13 in covalent semiconductors, mostly silicon, by 0.11 eV on average (at worst 0.75 too low); 5 of H, Li and He in TiO₂, SnO₂ and In₂O₃ by 0.42 eV on average (at worst 1.15 too low); and 10 loosely measured ones, most in nitrides, by 0.43 eV on average (at worst 1.15 too low). HSE06 did about as well. None was of a halogen or in HfO₂, ZrO₂ or Al₂O₃, and a measured barrier can include trapping or be along a harder direction. The search can miss a lower form or path. A second one, with other random starts and twice the effort, moved 3 of 97 barriers by over 0.1 eV. VASP, on the same structures, came within 0.02 eV of 18 r²SCAN barriers of closed-shell defects in hosts with a gap, on average, and 0.11 at worst.", "migration_barrier_eV": {"r2SCAN": 0.38, "HSE06": 0.42}, "r2SCAN_barrier_is_for_travel": "within the (0 0 1) plane", "directions": {"about": "These are r²SCAN's as relaxed, and those by extent count from form A. Directions and planes are in the conventional cell, and stand for their equivalents, which together may span more dimensions than one path does. All but the lowest had a lighter search, and so are upper bounds.", "r2SCAN_barriers_by_extent_of_travel_eV": {"within the (0 0 1) plane": 0.39, "in all three dimensions": 0.51}}, "path": {"about": "Structures and energies here are r²SCAN's as relaxed, before the final single points, and energies count from form A. A letter stands for all of a form's copies by symmetry, and a hop may be taken either way. Up to five of the lowest forms are listed, with those on the path. Other atoms than those named may lie well off their sites.", "forms": {"A": {"r2SCAN_energy_eV": 0.0, "is": "Cr between the sites. Nearest to the guest are 4 As at 2.57 Å, 4 Ga at 2.99 to 3.00 Å and 2 In at 3.03 Å."}, "B": {"r2SCAN_energy_eV": 0.01, "is": "Cr between the sites. Nearest to the guest are 4 As at 2.65 Å, 2 Ga at 3.01 Å and 4 In at 3.02 to 3.03 Å."}, "C": {"r2SCAN_energy_eV": 0.29, "is": "Cr between the sites. Nearest to the guest are 2 Ga at 2.62 Å, 5 As at 2.68 to 2.95 Å and 2 In at 2.83 to 2.87 Å."}}, "hops": [{"hop": 1, "between": ["A", "C"], "largest_moves": "Cr by 2.5 Å", "r2SCAN_energies_along_it_eV": [0.0, 0.18, 0.39, 0.33, 0.29, 0.29], "is_the_highest": true}], "a_sequence_of_hops_that_repeats": [1, 1], "at_the_highest_saddle": "Nearest to the guest are 3 As at 2.48 to 2.53 Å, 2 Ga at 2.59 Å and 1 In at 2.75 Å."}, "r2SCAN_as_relaxed_by_sites_in_the_supercell_eV": {"64": 0.38, "144": 0.39, "64, for the larger cell's form and saddle": 0.38}, "structures": {"about": "The cells are the host's r²SCAN ones. The atoms are those within 4.5 Å of the guest, in Å from it, as r²SCAN relaxed them. The saddle needn't lie beside the lowest form.", "space_group": "P-4m2 (115)", "conventional_cell_ang": [[4.153, 0.0, 0.0], [0.0, 4.153, 0.0], [0.0, 0.0, 5.924]], "supercell_ang": [[12.458, 0.0, 11.847], [0.0, 12.458, 11.847], [0.0, -12.458, 11.847]], "lowest_form": ["Cr 0.00 0.00 0.00", "As -2.15 0.00 1.41", "As 0.00 -2.15 -1.41", "As 2.15 0.00 1.41", "As 0.00 2.15 -1.41", "Ga 2.12 2.11 0.00", "Ga -2.12 2.12 0.00", "Ga 2.12 -2.12 0.00", "Ga -2.12 -2.12 0.00", "In 0.00 0.00 3.03", "In 0.00 0.00 -3.03"], "highest_saddle": ["Cr 0.00 0.00 0.00", "As 1.06 0.00 2.24", "As -1.15 2.14 -0.69", "As -1.15 -2.14 -0.69", "Ga 1.07 2.23 0.79", "Ga 1.07 -2.23 0.79", "In -1.22 0.00 -2.46", "In 3.02 0.00 -2.23", "As -3.15 0.00 2.06", "As 3.08 2.10 -0.65", "As 3.08 -2.10 -0.65", "In -1.11 0.00 3.71", "Ga -3.21 2.09 0.71", "Ga -3.21 -2.09 0.71", "As 0.97 0.00 -3.88"]}, "warnings_in_any_run_including_those_set_aside": {"cutoff_below_recommended": "The cutoff of 420 eV is below the recommended 500 eV.", "unstable_start": "The SCF energy dropped by 0.503 eV from the starting state, which is more than expected.", "changed_orbitals": "An atom's p, d or f electrons moved to other orbitals or atoms between two SCF runs.", "barrier_in_doubt": "The path is highest at an end point, so it has no barrier, to the accuracy of force_tolerance.", "neb_end_point": "The first end point is at least 0.281 eV higher than another geometry on the same side of the energy maximum, so the barrier from this end point is underestimated."}, "run_times": ["a first look at one charge, with several r²SCAN relaxations side by side, in our DFT code (65 atoms): 3,207 s on 16 vCPUs (AMD EPYC).", "a stretch of the search, which is many r²SCAN relaxations and elastic bands, in our DFT code, 5 runs (65 to 145 atoms): 2,793 to 6,255 s each on 32 vCPUs (AMD EPYC).", "r²SCAN single point, in our DFT code, 2 runs (65 atoms): 110 to 158 s each on 16 vCPUs (AMD EPYC).", "r²SCAN single point, at the higher cutoff and on the finer mesh, in our DFT code, 3 runs (145 atoms): 539 to 662 s each on 16 vCPUs (AMD EPYC).", "relaxations in r²SCAN and then in HSE06, in our DFT code (65 atoms): 954 s on 16 vCPUs (AMD EPYC).", "elastic bands in r²SCAN and then in HSE06, with their ends' relaxations, in our DFT code, 2 runs (65 atoms): 1,787 to 1,915 s each on 32 vCPUs (AMD EPYC).", "HSE06 single point, in our DFT code (65 atoms): 722 s on 16 vCPUs (AMD EPYC)."]}